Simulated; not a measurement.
{"formula": "Cs4Zn3F10", "space_group": "Cmce", "property": "band gap", "method": {"name": "HSE06, without phonons or spin–orbit coupling, but for the values that name the coupling", "program": "dft"}, "notes": ["Coordinates of k are in the reciprocal axes of the conventional cell."], "structure": {"cell": {"a": 6.199, "b": 14.524, "c": 13.796}, "sites": [["Cs", "8f", 0, 0.0446, 0.3612], ["Cs", "8f", 0, 0.2442, 0.1091], ["Zn", "4a", 0, 0, 0], ["Zn", "8f", 0, 0.1208, 0.8444], ["F", "8e", 0.25, 0.3873, 0.25], ["F", "8f", 0, 0.0247, 0.145], ["F", "8f", 0, 0.2467, 0.352], ["F", "16g", 0.2143, 0.0995, 0.9626]], "relaxed_in": "r²SCAN", "starting_structure": "a measured one from the Crystallography Open Database"}, "values": {"band_gap_eV": 7.16, "gap_type": "direct", "valence_top_at": "Γ", "conduction_bottom_at": "Γ", "least_direct_gap_eV": 7.16, "band_gap_with_spin_orbit_eV": 7.16}, "ground_state": {"method": "r²SCAN", "program": "dft", "energy_above_hull_meV_per_atom": 0, "band_gap_eV": 5.6, "magnetic_order": "none"}, "notes_on_the_results": {"notes": ["The valence bands are as high at the zone-boundary point k = (0, 1, 0), to within 0.01 eV.", "Spin–orbit coupling doesn't change the gap in r²SCAN on this structure, and so is taken not to change HSE06's."], "on_the_method": {"known_error": "In our tests on 19 halides to which it gave over 6 eV, HSE06 was 2 eV narrower than the measured gap on average."}}, "run_times": {"this_property": ["HSE06 single point with band energies (34 atoms, 12 k-points, bands at 4 k-points): 33 s on 16 vCPUs (AMD EPYC).", "r²SCAN+SOC single point with band energies (34 atoms, 16 k-points, with a search for the band edges over many further k-points): 34 s on 16 vCPUs (AMD EPYC).", "Together these used 18 vCPU-minutes.", "Of these, the runs added for a study of the band edges with spin–orbit coupling (methods run: r²SCAN+SOC) used 9.1 vCPU-minutes.", "A calculation may also rest on runs that weren't added for it."]}}